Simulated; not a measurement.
{"formula": "Rb2PaPuO6", "space_group": "P4/mmm", "property": "effective masses", "method": {"name": "r²SCAN without spin–orbit coupling or phonons, as the bare bands' conductivity masses, averaged over each edge's carriers at 300 K", "program": "The DFT code and BoltzTraP2 26.3.1"}, "notes": ["A carrier's mass is the harmonic mean over directions.", "The distance to the next band is the least at one k-point, among the states within 0.1 eV of the edge.", "The masses are averaged over magnetic domains.", "The moments are held in their order, which a real crystal may have lost at 300 K. Another order, even of nearly the same energy, can halve or double a heavy mass.", "Values are capped at 50 mₑ. A heavier mass is only rough, and the interpolation's noise can make it far too light.", "In reality an actinide's 5f bands are much changed by spin–orbit coupling and by correlation, which are left out, so the figures for any edge that is made of them are only a rough guide.", "The remaining notes are on the crystal's structure and ground state.", "Few compounds of Pa have been made, so a missing competing phase is likelier than usual.", "A partly filled 5f shell has several states in r²SCAN, and a calculation can end in one that is up to 0.1 eV per atom above the lowest, with another gap and another ranking of the magnetic orders.", "r²SCAN puts the filled 5f levels of plutonium too high and the empty ones too low, so the real gap may be much wider than r²SCAN's, as it was by 1.5 to 2 eV in our tests of three dioxides.", "The ground state's two gaps alone don't show whether spin–orbit coupling has inverted the bands.", "r²SCAN can choose the wrong magnetic order, or give one to a crystal that really has none."], "caution": "Some of these results are doubtful; see the notes after them.", "values": {"electron_mass_mₑ": 7.9, "electron_masses_by_direction_mₑ": {"in the ab plane": 5.4, "along c": "over 50"}, "electron_density_of_states_mass_mₑ": 12, "effective_density_of_conduction_states_at_300_K_per_cm3": 9.9e+20, "distance_to_the_next_conduction_band_of_its_spin_eV": 0.23, "hole_mass_mₑ": 27, "hole_masses_by_direction_mₑ": {"in the ab plane": 18, "along c": "over 50"}, "hole_density_of_states_mass_mₑ": 26, "effective_density_of_valence_states_at_300_K_per_cm3": 3.3e+21, "distance_to_the_next_valence_band_of_its_spin_eV": 0.0}, "structure": {"cell": {"a": 4.337, "c": 8.676}, "sites": [["Rb", "2g", 0, 0, 0.2568], ["Pa", "1c", 0.5, 0.5, 0], ["Pu", "1d", 0.5, 0.5, 0.5], ["O", "2e", 0, 0.5, 0.5], ["O", "2f", 0, 0.5, 0], ["O", "2h", 0.5, 0.5, 0.2537]], "relaxed_in": "r²SCAN", "starting_structure": "a calculated one from the Alexandria database"}, "ground_state": {"method": "r²SCAN", "program": "dft", "energy_above_hull_meV_per_atom": 34, "magnetic_order": "antiferromagnetic"}, "notes_on_the_results": {"notes": ["Electrons: 5.40 mₑ in the ab plane and 87 along c, with a harmonic mean of 7.85. Their density-of-states mass, with all bands and valleys, is 11.6 mₑ. At the edge's own wavevector, the next band of its spin lies 0.34 eV higher. Among the states within 0.1 eV of the edge, that vertical distance falls to about 0.23 eV.", "Holes: 18.4 mₑ in the ab plane and 230 along c, with a harmonic mean of 26.6. Their density-of-states mass, with all bands and valleys, is 26.1 mₑ. At the edge's own wavevector, the next band of its spin lies 0.01 eV lower. Among the states within 0.1 eV of the edge, that vertical distance falls to zero.", "The gap of these bands, 0.95 eV, is well under HSE06's, 2.66, so their edges may be other states than the real ones, or have other shapes.", "The magnetic cell is twice as large as the crystal's primitive cell. That folds the bands, so the next band can be the same one, brought from another wavevector.", "The remaining notes are on the crystal's structure and ground state.", "The ground state's moments on plutonium are the spins alone, without the orbital moments that spin–orbit coupling brings. The real moments on plutonium, and their order, may be quite different, or they may vanish."], "on_the_method": {"known_error": "We have no test on magnets or on bands as narrow as its electrons' and holes', whose masses depend strongly on the functional, and whose real carriers often hop as small polarons."}}, "run_times": {"this_property": ["r²SCAN single point with band energies, 5 runs (20 atoms, 144 k-points, spin-polarised): from 56 s (bands at 145 k-points) to 5.0 min (bands at 320 k-points) on 16 vCPUs, summing to 9.9 min.", "BoltzTraP2, band interpolation and Boltzmann transport (20 atoms, 10 bands, 153 irreducible k-points): 4 s on 4 vCPUs (AMD EPYC).", "Together these used 2.6 vCPU-hours."]}}